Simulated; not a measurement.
{"formula": "CuPtF6", "space_group": "P-1", "property": "effective masses", "method": {"name": "r²SCAN without spin–orbit coupling or phonons, as the bare bands' conductivity masses, averaged over each edge's carriers at 300 K", "program": "The DFT code and BoltzTraP2 26.3.1"}, "notes": ["A carrier's mass is the harmonic mean over directions.", "The distance to the next band is the least at one k-point, among the states within 0.1 eV of the edge.", "A density-of-states mass is that of one band with both spins which would hold as many carriers.", "Spin–orbit coupling on its heavy atoms can change the masses markedly.", "The moments are held in their order, which a real crystal may have lost at 300 K. Another order, even of nearly the same energy, can halve or double a heavy mass.", "Values are capped at 50 mₑ. A heavier mass is only rough, and the interpolation's noise can make it far too light.", "Coordinates of k are in the reciprocal axes of the conventional cell.", "The remaining notes are on the crystal's structure and ground state.", "r²SCAN can choose the wrong magnetic order, or give one to a crystal that really has none."], "caution": "Some of these results are doubtful; see the notes after them.", "values": {"electron_mass_mₑ": 12, "electron_masses_by_direction_mₑ": {"at 20° from c": 7.1, "at 40° from b": 15, "at 25° from the normal to the bc plane": 23}, "electron_density_of_states_mass_mₑ": 13, "effective_density_of_conduction_states_at_300_K_per_cm3": 1.2e+21, "conduction_bottom_at": "near k = (0.13, −0.31, 0.03)", "distance_to_the_next_conduction_band_of_its_spin_eV": 0.0, "distance_to_the_conduction_bottom_of_the_other_spin_eV": 1.29, "hole_mass_mₑ": 35, "hole_masses_by_direction_mₑ": {"at 17° from the normal to the bc plane": 24, "at 14° from b": 36, "at 18° from c": "over 50"}, "hole_density_of_states_mass_mₑ": 13, "effective_density_of_valence_states_at_300_K_per_cm3": 1.2e+21, "valence_top_at": "near k = (0.15, 0.15, −0.39)", "distance_to_the_next_valence_band_of_its_spin_eV": 0.0, "distance_to_the_valence_top_of_the_other_spin_eV": 0.47}, "structure": {"cell": {"a": 4.918, "b": 4.906, "c": 9.628, "alpha": 75.81, "beta": 75.64, "gamma": 60.55}, "sites": [["Cu", "1a", 0, 0, 0], ["Cu", "1h", 0.5, 0.5, 0.5], ["Pt", "2i", 0.2242, 0.282, 0.2501], ["F", "2i", 0.0481, 0.3482, 0.8755], ["F", "2i", 0.147, 0.7527, 0.6261], ["F", "2i", 0.2015, 0.5519, 0.3749], ["F", "2i", 0.2561, 0.0017, 0.1266], ["F", "2i", 0.411, 0.6934, 0.8706], ["F", "2i", 0.4924, 0.9183, 0.3714]], "relaxed_in": "r²SCAN", "starting_structure": "a measured one from the Crystallography Open Database"}, "ground_state": {"method": "r²SCAN", "program": "dft", "energy_above_hull_meV_per_atom": 0, "magnetic_order": "ferromagnetic", "kind_of_order_is_decided_in_this_method": false}, "notes_on_the_results": {"notes": ["Holes, whose edge lies at a point near k = (0.15, 0.15, −0.39): 24.3 mₑ at 17° from the normal to the bc plane, 35.6 at 14° from b and 57 at 18° from c, with a harmonic mean of 34.5. Their density-of-states mass, that of one band with both spins which would hold as many carriers as all their valleys do, is 13.0 mₑ. At the edge's own wavevector, the next band of its spin lies 0.10 eV lower. Among the states within 0.1 eV of the edge, that vertical distance falls to zero. The other spin's edge lies about 0.47 eV lower.", "HSE06 puts the conduction bottom near k = (0.2, 0.21, 0.55), so the electrons' masses may differ from these.", "HSE06 puts the valence top near k = (0.2, 0.21, 0.55), so the holes' masses may differ from these.", "The gap of these bands, 0.84 eV, is well under HSE06's, 3.54, but HSE06 can overstate the gaps of such compounds, so either may be the nearer.", "The remaining notes are on the crystal's structure and ground state.", "The magnetic order is undecided, since the lowest states are too close to rank with confidence.", "Without a U, the gap in r²SCAN of a compound with moments on an open d shell can be several times too narrow."], "on_the_method": {"known_error": "We have no test on magnets or on bands as narrow as its electrons' and holes', whose masses depend strongly on the functional, and whose real carriers often hop as small polarons."}}, "run_times": {"this_property": ["r²SCAN single point with band energies, 6 runs (16 atoms, 224 k-points, spin-polarised): from 29 s (bands at 14 k-points) to 64 s (bands at 320 k-points) on 16 vCPUs (AMD EPYC), summing to 4.7 min.", "BoltzTraP2, band interpolation and Boltzmann transport (16 atoms, 6 bands, 445 irreducible k-points): 8 s on 4 vCPUs (AMD EPYC).", "Together these used 75 vCPU-minutes."]}}